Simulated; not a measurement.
{"formula": "CrSnIrO6", "space_group": "P4_2nm", "property": "phonon spectrum", "method": {"name": "harmonic phonons by finite displacements in r²SCAN+U", "program": "The DFT code for the forces and phonopy 4.13 for the interpolation, with our own scripts for the force constants and sums", "known_error": "In our tests of r²SCAN on magnetic insulators, mostly with a U, the highest optical frequency at Γ, without any longitudinal shift, was typically 1% from the measured one and at worst 35% (17 crystals), and the entropy, which lacks the spins' part, up to 22% too low (4)."}, "notes": ["The force constants are from frozen waves at 6 distinct wavevectors, on a superlattice that is at least 9 Å across.", "On a superlattice under 10 Å across the displacements may be off by 5% or more, since it has few of the long waves on which they rest.", "The sums over the modes are given whether or not the crystal survives to each temperature, and leave out anharmonicity, thermal expansion and the spins' part.", "The forces are those of its calculated ferrimagnetic order at 0 K.", "An instability between the calculated wavevectors could be missed, as could a weak one to a uniform strain.", "The Debye temperature is that of a Debye spectrum with the same mean frequency, and can lie far from the usual one, which rests on the sound waves.", "The dispersion's lines are in the reciprocal axes of the conventional cell, and run from Γ up to the wave that doubles the primitive cell. A point with * is interpolated, which is least sure for the lowest branches, and can make a real mode imaginary. On a superlattice under 10 Å across, a low mode with * can be off by half or more, as one was in our test of HfVGe. Without the LO–TO splitting, its longitudinal modes may be too low at ζ = 0, and any interpolated point is less sure.", "The values leave out spin–orbit coupling.", "The remaining notes are on the crystal's structure and ground state.", "The magnetic orders were compared without spin–orbit coupling, which is strong on Ir, and can change which is lowest.", "r²SCAN+U can choose the wrong magnetic order, or give one to a crystal that really has none."], "caution": "Some of these results are doubtful; see the notes after them.", "structure": {"cell": {"a": 4.579, "c": 9.359}, "sites": [["Cr", "2a", 0, 0, 0], ["Sn", "2a", 0, 0, 0.3311], ["Ir", "2a", 0, 0, 0.6648], ["O", "4c", 0.1847, 0.1847, 0.8332], ["O", "4c", 0.1966, 0.1966, 0.5036], ["O", "4c", 0.1998, 0.1998, 0.1601]], "relaxed_in": "r²SCAN+U (U = 1 eV on Cr)", "starting_structure": "a calculated one from the Alexandria database"}, "values": {"has_imaginary_modes": false, "highest_frequency_cm-1": 772, "optical_frequencies_at_gamma_cm-1": [112, 112, 135, 150, 150, 168, 203, 203, 232, 232, 261, 261, 268, 278, 290, 290, 319, 319, 321, 332, 332, 348, 350, 350, 351, 372, 389, 494, 494, 520, 522, 522, 544, 544, 558, 574, 578, 578, 592, 606, 620, 620, 630, 655, 655, 662, 670, 696, 704, 752, 767], "frequencies_at_zone_boundary_cm-1": {"Z": [66, 66, 68, 68, 133, 133, 167, 167, 177, 177, 198, 198, 226, 226, 258, 258, 298, 298, 311, 311, 319, 319, 334, 334, 351, 351, 352, 352, 383, 383, 491, 491, 526, 526, 540, 540, 558, 558, 580, 580, 595, 595, 620, 620, 621, 621, 655, 655, 670, 670, 700, 700, 760, 760], "M": [93, 93, 114, 114, 130, 130, 159, 159, 193, 193, 231, 231, 254, 254, 261, 261, 269, 269, 287, 287, 303, 303, 318, 318, 342, 342, 367, 367, 396, 396, 508, 508, 526, 526, 526, 526, 559, 559, 561, 561, 577, 577, 583, 583, 628, 628, 661, 661, 692, 692, 732, 732, 754, 754], "A": [96, 96, 111, 111, 151, 151, 158, 174, 203, 203, 207, 223, 242, 242, 259, 261, 262, 262, 286, 291, 298, 298, 301, 303, 352, 356, 375, 375, 405, 405, 502, 502, 522, 530, 530, 534, 553, 553, 556, 561, 577, 583, 583, 591, 627, 627, 660, 660, 688, 697, 730, 735, 749, 758], "X": [116, 116, 147, 147, 155, 155, 159, 159, 180, 180, 193, 193, 230, 230, 256, 256, 292, 292, 295, 295, 307, 307, 329, 329, 348, 348, 359, 359, 389, 389, 496, 496, 519, 519, 542, 542, 553, 553, 576, 576, 581, 581, 631, 631, 643, 643, 656, 656, 696, 696, 720, 720, 746, 746], "R": [121, 121, 150, 150, 159, 159, 160, 160, 177, 177, 208, 208, 216, 216, 267, 267, 276, 276, 281, 281, 313, 313, 325, 325, 357, 357, 371, 371, 380, 380, 497, 497, 512, 512, 548, 548, 559, 559, 573, 573, 581, 581, 629, 629, 646, 646, 655, 655, 691, 691, 732, 732, 736, 736]}, "dispersion_cm-1": {"(ζ, 0, 0)": {"ζ = 0": [0, 0, 0, 112, 112, 135, 150, 150, 168, 203, 203, 232, 232, 261, 261, 268, 278, 290, 290, 319, 319, 321, 332, 332, 348, 350, 350, 351, 372, 389, 494, 494, 520, 522, 522, 544, 544, 558, 574, 578, 578, 592, 606, 620, 620, 630, 655, 655, 662, 670, 696, 704, 752, 767], "ζ = 1/4*": [67, 90, 106, 121, 129, 150, 158, 161, 169, 192, 193, 219, 225, 244, 266, 269, 278, 287, 298, 302, 309, 324, 328, 338, 339, 346, 356, 365, 372, 394, 498, 499, 511, 515, 535, 538, 553, 558, 577, 580, 581, 594, 618, 623, 630, 635, 645, 653, 689, 692, 697, 703, 746, 769], "ζ = 1/2": [116, 116, 147, 147, 155, 155, 159, 159, 180, 180, 193, 193, 230, 230, 256, 256, 292, 292, 295, 295, 307, 307, 329, 329, 348, 348, 359, 359, 389, 389, 496, 496, 519, 519, 542, 542, 553, 553, 576, 576, 581, 581, 631, 631, 643, 643, 656, 656, 696, 696, 720, 720, 746, 746]}, "(ζ, ζ, 0)": {"ζ = 0": [0, 0, 0, 112, 112, 135, 150, 150, 168, 203, 203, 232, 232, 261, 261, 268, 278, 290, 290, 319, 319, 321, 332, 332, 348, 350, 350, 351, 372, 389, 494, 494, 520, 522, 522, 544, 544, 558, 574, 578, 578, 592, 606, 620, 620, 630, 655, 655, 662, 670, 696, 704, 752, 767], "ζ = 1/4*": [71, 89, 114, 134, 151, 157, 158, 160, 178, 190, 205, 205, 231, 237, 261, 265, 276, 290, 294, 301, 304, 317, 323, 332, 345, 345, 359, 369, 373, 399, 502, 503, 512, 519, 525, 547, 553, 557, 570, 575, 585, 588, 594, 627, 635, 637, 650, 658, 684, 697, 707, 715, 740, 772], "ζ = 1/2": [93, 93, 114, 114, 130, 130, 159, 159, 193, 193, 231, 231, 254, 254, 261, 261, 269, 269, 287, 287, 303, 303, 318, 318, 342, 342, 367, 367, 396, 396, 508, 508, 526, 526, 526, 526, 559, 559, 561, 561, 577, 577, 583, 583, 628, 628, 661, 661, 692, 692, 732, 732, 754, 754]}, "(0, 0, ζ)": {"ζ = 0": [0, 0, 0, 112, 112, 135, 150, 150, 168, 203, 203, 232, 232, 261, 261, 268, 278, 290, 290, 319, 319, 321, 332, 332, 348, 350, 350, 351, 372, 389, 494, 494, 520, 522, 522, 544, 544, 558, 574, 578, 578, 592, 606, 620, 620, 630, 655, 655, 662, 670, 696, 704, 752, 767], "ζ = 1/4*": [34, 34, 68, 96, 96, 147, 159, 159, 173, 201, 201, 211, 213, 254, 259, 259, 294, 294, 295, 316, 316, 333, 333, 335, 339, 351, 351, 354, 377, 388, 492, 492, 524, 524, 542, 542, 544, 557, 579, 579, 581, 598, 601, 620, 620, 633, 655, 655, 664, 672, 698, 702, 755, 765], "ζ = 1/2": [66, 66, 68, 68, 133, 133, 167, 167, 177, 177, 198, 198, 226, 226, 258, 258, 298, 298, 311, 311, 319, 319, 334, 334, 351, 351, 352, 352, 383, 383, 491, 491, 526, 526, 540, 540, 558, 558, 580, 580, 595, 595, 620, 620, 621, 621, 655, 655, 670, 670, 700, 700, 760, 760]}}, "density_of_states": {"bin_width_cm-1": 40, "percent_of_modes": [0, 1, 4, 7, 8, 5, 6, 10, 8, 6, 0, 0, 7, 7, 9, 6, 5, 5, 4, 1]}, "mean_frequency_cm-1": 409, "mean_frequency_by_element_cm-1": {"Cr": 313, "Sn": 208, "Ir": 209, "O": 492}, "debye_temperature_of_the_mean_frequency_K": 785, "widest_gap_cm-1": 86, "branch_groups": [{"branches": 30, "range_cm-1": [0, 405], "kinetic_energy_percent": {"O": 44, "Sn": 19, "Ir": 19, "Cr": 18}}, {"branches": 24, "range_cm-1": [491, 772], "kinetic_energy_percent": {"O": 95}}], "zero_point_energy_meV_per_atom": 76.1, "vibrational_free_energy_meV_per_atom": {"50 K": 76, "100 K": 75, "200 K": 69, "298 K": 56, "600 K": -18, "1000 K": -171}, "vibrational_entropy_J_per_K_mol_atoms": {"50 K": 0.6, "100 K": 3.1, "200 K": 9.6, "298 K": 15.9, "600 K": 30.3, "1000 K": 42.3}, "isochoric_heat_capacity_J_per_K_mol_atoms": {"50 K": 1.7, "100 K": 6.0, "200 K": 13.4, "298 K": 17.8, "600 K": 22.7, "1000 K": 24.1}, "isochoric_specific_heat_at_298_K_J_per_g_K": 0.35, "mean_on_site_force_constant_N_per_m": {"Cr": 337, "Sn": 389, "Ir": 695, "O": 257}, "rms_displacement_along_one_axis_at_298_K_Å": {"Cr": 0.053, "Sn": 0.053, "Ir": 0.045, "O": 0.068}, "rms_displacement_along_one_axis_at_0_K_Å": {"Cr": 0.035, "Sn": 0.029, "Ir": 0.024, "O": 0.051}, "rms_displacement_by_axis_at_298_K_Å": {"Cr": {"c": 0.049, "perpendicular to c": 0.054}, "Sn": {"c": 0.048, "perpendicular to c": 0.055}, "Ir": {"c": 0.042, "perpendicular to c": 0.046}, "O": {"c": 0.059, "perpendicular to c": 0.072}}}, "ground_state": {"method": "r²SCAN+U", "program": "dft", "energy_above_hull_meV_per_atom": 43, "magnetic_order": "ferrimagnetic"}, "notes_on_the_results": {"notes": ["With so small a gap the electrons are smeared by 0.15 eV, as a metal's are, which can put some of them across it.", "The band gap in r²SCAN+U is too small for Born charges, so the LO–TO splitting is left out near Γ, and the top of each band of modes may be too low. So may the highest frequency, and any gap between the bands may be too wide or not be real.", "The zone's boundary is listed only where a wave doubles the cell. The softest mode there has 41% of its kinetic energy on Ir, 34% on Sn and 16% on O, and moves the atoms mostly perpendicular to c. Sn moves furthest.", "The remaining notes are on the crystal's structure and ground state.", "The crystal has moments on Ir, which has no U, and in our tests on such compounds so narrow a gap in r²SCAN+U was typically a seventh of HSE06's."]}, "run_times": {"this_property": ["r²SCAN+U single point, 74 runs (spin-polarised): from 23 s (18 atoms, 256 k-points) to 2.6 min (36 atoms, 128 k-points) on 16 vCPUs (AMD EPYC), summing to 2.0 h.", "phonopy, phonon spectrum and thermal properties from given force constants (18 atoms): 2 s on 4 vCPUs (AMD EPYC).", "phonopy, phonon density of states from given force constants (18 atoms): 2 s on 4 vCPUs (AMD EPYC).", "phonopy, phonon dispersion from given force constants (18 atoms): 2 s on 4 vCPUs (AMD EPYC).", "Together these used 33 vCPU-hours."]}}